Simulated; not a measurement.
{"formula": "HfCoPdZn", "space_group": "F-43m", "property": "magnetic moments under pressure", "method": {"name": "r²SCAN, from cells of slightly less and more volume with the shape and atoms relaxed, at 0 K", "program": "dft", "known_error": "In our tests of r²SCAN on three strongly magnetic metals, the net moment's fall with pressure was within 12% of the measured one in two of them, but three times too small in YFe₂, and in 29 crystals whose d ln m/d ln V was 1 or more, another meta-GGA found no magnetic order in half, and typically differed by a factor of two in the rest."}, "notes": ["The values leave out spin–orbit coupling.", "The remaining notes are on the crystal's structure and ground state.", "r²SCAN puts the magnetic metals Cr, Fe and Co too low in energy beside many of their compounds, so one that has been made can seem unstable, most of all where that element is among its competing phases.", "r²SCAN can give a metal moments that are too large, or that the real one lacks, and can choose the wrong order."], "caution": "The crystal's structure or ground state is in some doubt; see the notes after the results.", "structure": {"cell": {"a": 6.209}, "sites": [["Hf", "4a", 0, 0, 0], ["Co", "4c", 0.25, 0.25, 0.25], ["Pd", "4d", 0.75, 0.75, 0.75], ["Zn", "4b", 0.5, 0.5, 0.5]], "relaxed_in": "r²SCAN", "starting_structure": "a calculated one from the Alexandria database"}, "values": {"log_moment_slope_with_log_volume": 1.09, "hydrostatic_bulk_modulus_GPa": 157}, "ground_state": {"method": "r²SCAN", "program": "dft", "energy_above_hull_meV_per_atom": 47, "magnetic_order": "antiferromagnetic"}, "notes_on_the_results": {"notes": ["With 2% less and more volume (steps of 0.02 in ln V), and the shape and atoms relaxed, in the same magnetic order, the pressure changes by +3.27 and −2.99 GPa, which is a bulk modulus of 157 GPa.", "The integral of the spin density's size, which is 0.49 μB per atom, changes by −2.22% when squeezed and by +2.15% when stretched, so d ln m/d ln V is 1.09.", "The remaining notes are on the crystal's structure and ground state.", "The crystal's relaxation moved far from the starting structure.", "The crystal's relaxation began in space group I-4m2 with 4 atoms in the primitive cell, and ended within 0.03 Å of the higher symmetry of space group F-43m."]}, "run_times": {"this_property": ["r²SCAN relaxation in a fixed cell, 7 runs (8 atoms, 720 k-points, spin-polarised, 1 step): 12 to 38 s each on 16 vCPUs, summing to 2.1 min."]}}